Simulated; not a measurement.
{"material": "amorphous SiO₂/largely crystalline HfO₂ with an oxide layer of Ac", "family": "dipole layers between amorphous silica and largely crystalline hafnia", "design": {"dopant": "Ac", "codopant": null, "share": 50}, "added_cations_1e14_per_cm2": {"Ac": 7.26}, "method": "Learned potentials made this structure. NEP89 quenched the two films, and PET-MAD relaxed them, and then, with every mass set to 25 u, melted the middle of the stack at 5000 K, held it at 3200 K for 4.5 ps, cooled it to 1400 K in 9 ps and then to 100 K, and relaxed it. r²SCAN at 500 eV (PAW, Γ point, dipole correction) then relaxed it for up to 12 steps, towards 0.12 eV/Å. Atoms tagged 0 stayed where the potentials put them, and those tagged 2 moved as one body. The undoped stacks' and crystalline oxides' values were calculated beforehand in the DFT code, with the same PAW files. A threshold shift is the vacuum step of a blank, which is the same stack with a layer of HfO₂, less this stack's.", "check_against_measurements": "This method missed its check: for six elements, differences between mean shifts were 0.32 V off, where 0.25 was allowed and predicting no change gives 0.44. That supports a large change's direction, and not its size. The other quantities are unchecked. No measured shift was compared for Ac.", "limits": "There is no silicon channel, gate metal or fixed charge, and the layer was put at the interface by hand. The potentials have no explicit long-range electrostatics. PET-MAD's energies favour large dipoles more than r²SCAN's do, so it probably exaggerates differences between layers. The slab's free faces can set its gap. The melt's height is fixed by an assumed volume for each oxide, which the added thickness mostly repeats.", "note": "This is one small glass. Its step scatters from glass to glass by 0.6 to 1.2 V, depending on the layer, so only the mean of many is a prediction. A state's shares are as the DFT code divides it among the atoms, and another division would give other shares.", "zero_of_the_shifts": "The blank only adds HfO₂ to HfO₂, which should shift nothing, yet its vacuum step lies 0.26 ± 0.05 V from that of the stack with no layer, for an unknown cause. So the zero of these shifts is unsure by about that much, and those from the blank were mostly more negative than the measured ones.", "threshold_shift_of_all_cells_V": {"mean": -0.705, "standard_error": 0.076, "cells": 128, "mean_from_the_stack_with_no_layer": -0.44}, "r2SCAN": {"vacuum_step_hafnia_less_silica_eV": -0.306, "slab_gap_eV": 3.753, "highest_filled_state_shares": {"O": 0.94, "Si": 0.0, "Hf": 0.0, "Ac": 0.06}, "lowest_empty_state_shares": {"O": 0.69, "Si": 0.15, "Hf": 0.01, "Ac": 0.14}, "threshold_shift_V": -1.264, "largest_force_left_eV_per_angstrom": 0.116, "dopants": {"Ac": {"effective_coordination_number": 5.2, "oxygen_bond_angstrom": 2.494, "share_of_its_oxygens_on_Si": 0.48, "share_of_its_oxygens_on_Hf": 0.4}}, "Si_O_Si_bridges": 43, "oxygens_on_one_Si": 10, "O_O_bonds": 0}, "structure_from_the_learned_potentials": {"cell_angstrom": [10.5, 10.5, 30.0], "elements": "O Si Si O O Si Si O O Si O O O O O O Si Si O O O O O Si O O O O O Si O O Si Si Si O O O O O Si O Si O O Si O Si O O O O O O Si Si Si O Si O Si O O O O O Si Si Si O O O O O O O Hf O O Hf Hf O Hf O Hf O O Hf O O O Hf O O Hf O Hf O O Hf O O O O Hf O O O Hf Hf O O O Hf O Hf O Hf O O O Hf O Hf O Hf O O O Hf O O Hf O O Hf O Hf O O O Hf O O O O O O O Ac O Ac O Ac O Ac O O Ac Ac O Ac Ac O", "tags": "01110110100100100000110011110000010110001101001101000110001101001101100012212112121121211212222111121122221221122221211121122112121112212211212211111111111111111111", "positions_angstrom": [[3.617, 1.126, 7.435], [1.025, 0.618, 11.27], [6.466, 1.853, 15.586], [8.414, 0.459, 10.492], [2.63, 7.328, 5.608], [6.546, 4.882, 11.027], [2.877, 2.694, 11.493], [6.095, 4.151, 5.845], [2.45, 10.292, 11.355], [1.507, 3.139, 6.231], [9.418, 0.23, 6.062], [1.943, 8.116, 10.091], [2.141, 4.634, 5.992], [0.182, 6.115, 6.054], [6.144, 3.439, 10.313], [10.441, 2.784, 5.899], [6.279, 2.517, 6.036], [1.749, 6.162, 6.384], [7.219, 9.412, 6.914], [8.988, 1.961, 7.985], [4.19, 2.474, 12.542], [7.041, 2.587, 16.9], [2.459, 2.173, 5.334], [8.832, 9.543, 7.015], [6.105, 4.541, 12.597], [4.382, 8.49, 11.097], [2.213, 8.037, 12.686], [1.96, 7.182, 14.99], [9.32, 8.074, 6.619], [2.61, 7.685, 8.704], [4.846, 8.746, 6.375], [6.202, 2.205, 7.634], [6.778, 5.261, 6.836], [2.748, 8.726, 11.335], [9.443, 6.507, 6.99], [0.348, 1.154, 9.869], [5.752, 3.092, 14.687], [1.699, 2.822, 7.826], [9.465, 6.393, 8.622], [7.808, 2.2, 5.584], [8.912, 9.59, 11.352], [5.714, 6.261, 10.768], [3.26, 8.761, 6.152], [10.465, 6.179, 11.23], [5.09, 1.649, 5.319], [9.194, 1.832, 6.36], [3.021, 1.887, 10.054], [2.218, 8.606, 14.298], [9.324, 9.931, 8.513], [8.059, 5.44, 10.819], [3.969, 6.852, 9.018], [2.619, 8.9, 7.629], [6.53, 4.688, 8.336], [10.441, 10.04, 11.824], [4.886, 3.73, 13.438], [3.077, 2.262, 8.462], [6.088, 8.315, 7.281], [6.265, 6.781, 6.791], [9.25, 6.543, 10.276], [1.527, 1.92, 12.146], [3.602, 1.123, 5.804], [2.604, 4.232, 11.411], [8.343, 5.433, 6.491], [1.749, 6.509, 7.992], [7.466, 1.083, 14.572], [8.807, 8.128, 10.599], [5.746, 3.326, 8.713], [9.372, 0.882, 9.197], [5.1, 7.482, 9.962], [5.972, 8.356, 8.914], [3.092, 10.142, 5.302], [4.138, 3.494, 8.562], [3.071, 2.588, 17.344], [0.257, 7.945, 22.675], [0.305, 9.696, 24.63], [9.336, 6.151, 20.78], [1.671, 9.694, 23.155], [9.038, 0.948, 18.802], [6.466, 7.758, 18.946], [6.92, 2.688, 23.174], [10.448, 7.944, 20.535], [5.509, 0.942, 22.685], [7.833, 2.691, 19.032], [3.756, 0.62, 19.557], [9.512, 4.439, 24.265], [9.311, 9.713, 20.651], [8.364, 9.692, 24.695], [0.01, 4.484, 20.437], [1.199, 4.865, 18.844], [8.031, 4.438, 22.887], [6.563, 0.969, 19.046], [6.92, 6.189, 23.173], [3.107, 9.692, 24.689], [8.366, 6.192, 24.695], [1.671, 2.694, 23.152], [3.784, 8.304, 19.583], [5.373, 7.798, 20.636], [3.716, 4.371, 19.183], [9.342, 2.748, 20.518], [6.923, 9.69, 23.169], [1.357, 9.665, 20.947], [1.244, 7.863, 18.905], [5.55, 2.688, 24.646], [5.504, 4.437, 22.687], [1.67, 6.194, 23.155], [2.786, 7.945, 22.871], [5.217, 0.779, 15.671], [8.034, 7.94, 22.882], [9.51, 7.941, 24.265], [5.225, 4.401, 20.605], [6.694, 6.151, 21.02], [5.506, 7.933, 22.686], [8.365, 2.688, 24.699], [9.512, 0.941, 24.264], [5.551, 6.186, 24.646], [2.379, 9.656, 19.059], [0.254, 4.443, 22.674], [5.402, 1.051, 20.624], [9.269, 7.546, 15.705], [9.02, 7.845, 18.93], [0.307, 2.694, 24.631], [2.75, 2.481, 19.347], [4.165, 2.668, 20.871], [4.253, 4.442, 24.267], [5.549, 9.69, 24.636], [2.724, 6.246, 19.378], [1.372, 6.248, 21.03], [2.788, 0.942, 22.869], [6.402, 9.651, 20.921], [4.253, 7.941, 24.267], [7.498, 9.612, 17.161], [4.169, 6.151, 20.847], [10.408, 0.973, 20.458], [2.784, 4.446, 22.871], [0.306, 6.192, 24.632], [7.847, 9.746, 19.1], [0.259, 0.948, 22.673], [4.254, 0.941, 24.266], [1.266, 0.957, 18.933], [1.366, 2.759, 20.889], [8.037, 0.94, 22.879], [7.895, 6.162, 19.344], [3.108, 2.693, 24.682], [3.108, 6.195, 24.686], [10.193, 5.184, 14.694], [3.416, 6.437, 17.474], [8.058, 9.49, 12.696], [2.967, 9.695, 17.163], [3.764, 4.605, 14.159], [5.295, 8.362, 16.731], [6.614, 8.504, 14.651], [1.368, 5.511, 12.991], [1.118, 9.73, 14.674], [2.797, 0.943, 15.719], [8.993, 4.539, 18.744], [7.829, 6.245, 14.475], [6.708, 2.732, 20.916], [3.698, 9.298, 14.414], [0.524, 6.294, 16.68], [4.744, 4.505, 16.865], [6.334, 6.154, 16.196], [8.951, 9.782, 15.319], [5.812, 10.118, 13.29], [6.432, 4.493, 18.952]]}, "structure_after_r2SCAN": {"cell_angstrom": [10.5, 10.5, 30.0], "elements": "O Si Si O O Si Si O O Si O O O O O O Si Si O O O O O Si O O O O O Si O O Si Si Si O O O O O Si O Si O O Si O Si O O O O O O Si Si Si O Si O Si O O O O O Si Si Si O O O O O O O Hf O O Hf Hf O Hf O Hf O O Hf O O O Hf O O Hf O Hf O O Hf O O O O Hf O O O Hf Hf O O O Hf O Hf O Hf O O O Hf O Hf O Hf O O O Hf O O Hf O O Hf O Hf O O O Hf O O O O O O O Ac O Ac O Ac O Ac O O Ac Ac O Ac Ac O", "tags": "01110110100100100000110011110000010110001101001101000110001101001101100012212112121121211212222111121122221221122221211121122112121112212211212211111111111111111111", "positions_angstrom": [[3.617, 1.126, 7.435], [1.024, 0.605, 11.253], [6.394, 1.777, 15.466], [8.405, 0.479, 10.469], [2.63, 7.328, 5.608], [6.552, 4.873, 10.995], [2.91, 2.651, 11.445], [6.095, 4.151, 5.845], [2.441, 10.268, 11.377], [1.507, 3.139, 6.231], [9.418, 0.23, 6.062], [1.912, 8.154, 10.047], [2.141, 4.634, 5.992], [0.182, 6.115, 6.054], [6.181, 3.411, 10.29], [10.441, 2.784, 5.899], [6.279, 2.517, 6.036], [1.749, 6.162, 6.384], [7.219, 9.412, 6.914], [8.988, 1.961, 7.985], [4.235, 2.371, 12.459], [6.912, 2.488, 16.814], [2.459, 2.173, 5.334], [8.832, 9.543, 7.015], [6.049, 4.53, 12.529], [4.351, 8.472, 11.079], [2.145, 7.937, 12.609], [1.84, 7.036, 14.891], [9.32, 8.074, 6.619], [2.61, 7.685, 8.704], [4.846, 8.746, 6.375], [6.202, 2.205, 7.634], [6.778, 5.261, 6.836], [2.709, 8.696, 11.324], [9.443, 6.507, 6.99], [0.365, 1.149, 9.84], [5.844, 3.098, 14.566], [1.699, 2.822, 7.826], [9.465, 6.393, 8.622], [7.808, 2.2, 5.584], [8.891, 9.589, 11.318], [5.725, 6.251, 10.728], [3.26, 8.761, 6.152], [10.482, 6.178, 11.175], [5.09, 1.649, 5.319], [9.194, 1.832, 6.36], [3.041, 1.811, 10.019], [2.115, 8.467, 14.231], [9.324, 9.931, 8.513], [8.061, 5.434, 10.795], [3.969, 6.852, 9.018], [2.619, 8.9, 7.629], [6.53, 4.688, 8.336], [10.425, 10.029, 11.77], [4.881, 3.646, 13.357], [3.077, 2.262, 8.462], [6.088, 8.315, 7.281], [6.265, 6.781, 6.791], [9.252, 6.548, 10.269], [1.532, 1.922, 12.108], [3.602, 1.123, 5.804], [2.714, 4.192, 11.313], [8.343, 5.433, 6.491], [1.749, 6.509, 7.992], [7.419, 0.983, 14.516], [8.799, 8.132, 10.546], [5.746, 3.326, 8.713], [9.377, 0.883, 9.199], [5.096, 7.48, 9.963], [5.972, 8.356, 8.914], [3.092, 10.142, 5.302], [4.138, 3.494, 8.562], [2.856, 2.478, 17.208], [0.007, 7.837, 22.502], [0.055, 9.588, 24.457], [9.113, 6.036, 20.595], [1.421, 9.586, 22.982], [8.827, 0.826, 18.642], [6.25, 7.661, 18.796], [6.67, 2.58, 23.001], [10.22, 7.837, 20.355], [5.259, 0.835, 22.512], [7.625, 2.573, 18.872], [3.502, 0.518, 19.428], [9.262, 4.331, 24.093], [9.082, 9.604, 20.503], [8.114, 9.584, 24.522], [-0.227, 4.36, 20.275], [1.052, 4.631, 18.751], [7.781, 4.33, 22.714], [6.334, 0.878, 18.889], [6.67, 6.081, 23.0], [2.857, 9.585, 24.517], [8.116, 6.084, 24.522], [1.421, 2.586, 22.98], [3.553, 8.202, 19.462], [5.163, 7.694, 20.459], [3.542, 4.261, 19.033], [9.121, 2.632, 20.356], [6.673, 9.582, 22.996], [1.123, 9.557, 20.784], [1.025, 7.737, 18.743], [5.3, 2.58, 24.473], [5.254, 4.329, 22.514], [1.42, 6.087, 22.982], [2.536, 7.837, 22.698], [5.069, 0.803, 15.463], [7.784, 7.832, 22.709], [9.26, 7.833, 24.092], [5.028, 4.282, 20.44], [6.487, 6.047, 20.849], [5.256, 7.826, 22.514], [8.115, 2.58, 24.526], [9.262, 0.833, 24.091], [5.301, 6.078, 24.473], [2.166, 9.55, 18.882], [0.004, 4.335, 22.501], [5.16, 0.941, 20.451], [9.135, 7.366, 15.688], [8.801, 7.752, 18.787], [0.057, 2.586, 24.458], [2.503, 2.402, 19.193], [3.94, 2.566, 20.702], [4.003, 4.334, 24.094], [5.299, 9.582, 24.463], [2.538, 6.126, 19.243], [1.146, 6.141, 20.869], [2.538, 0.834, 22.696], [6.168, 9.55, 20.771], [4.003, 7.833, 24.094], [7.288, 9.506, 17.021], [3.971, 6.04, 20.693], [10.186, 0.847, 20.28], [2.534, 4.338, 22.698], [0.056, 6.084, 24.459], [7.621, 9.635, 18.93], [0.009, 0.84, 22.5], [4.004, 0.833, 24.093], [1.034, 0.845, 18.757], [1.132, 2.627, 20.761], [7.787, 0.832, 22.706], [7.68, 6.058, 19.14], [2.858, 2.585, 24.509], [2.858, 6.087, 24.514], [10.118, 4.987, 14.599], [3.212, 6.305, 17.358], [8.028, 9.474, 12.638], [2.794, 9.59, 17.024], [3.716, 4.451, 14.088], [5.092, 8.219, 16.561], [6.516, 8.305, 14.499], [1.333, 5.38, 12.955], [1.004, 9.598, 14.556], [2.622, 0.843, 15.544], [8.821, 4.444, 18.563], [7.712, 6.005, 14.479], [6.478, 2.611, 20.784], [3.594, 9.159, 14.35], [0.373, 6.079, 16.608], [4.583, 4.357, 16.746], [6.222, 6.019, 16.25], [8.86, 9.597, 15.194], [5.727, 10.028, 13.231], [6.255, 4.353, 18.818]]}, "run_times": ["melt and quench of 2 cells with the learned potential PET-MAD, 64 runs (164 atoms): 2,915 to 5,634 s each on 4 vCPUs (AMD EPYC, Intel Xeon).", "r²SCAN relaxation, 128 runs (164 atoms): 361 to 2,056 s each on 16 vCPUs (AMD EPYC, Intel Xeon).", "HSE06 single point, 4 runs (164 atoms): 862 to 1,192 s each on 16 vCPUs (AMD EPYC)."]}